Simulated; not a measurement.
{"formula": "Ni(O2)2F2", "space_group": "Pca2_1", "property": "Bader charges", "method": {"name": "r²SCAN+rVV10, with Bader's analysis of the density", "program": "our DFT code", "known_error": "In our tests on over 100 crystals, our DFT code's and VASP's mean charges of an element differed by 0.01 e in the median, and by about 0.3 e at most, in perchlorates, where our DFT code's match a calculation with all the electrons."}, "notes": ["Sites are numbered by element in the order of the structure's list, and are given only where an element's atoms differ by 0.05 e or more.", "A Bader charge is not an oxidation state: in a salt it's usually smaller, and in an alloy it also counts how the atoms share the space.", "Our own script averages the atoms' charges, and gives any maximum of the density on a bond between two like atoms of a non-metal or metalloid to those atoms.", "The remaining notes are on the crystal's structure and ground state.", "Without a U, the gap in r²SCAN+rVV10 of a compound with moments on an open d shell can be several times too narrow.", "r²SCAN+rVV10 can choose the wrong magnetic order, or give one to a crystal that really has none."], "caution": "The crystal's structure or ground state is in some doubt; see the notes after the results.", "structure": {"cell": {"a": 14.265, "b": 4.8, "c": 5.22}, "sites": [["Ni", "4a", 0.205, 0.3173, 0], ["O", "4a", 0.0512, 0.4846, 0.3078], ["O", "4a", 0.1098, 0.5766, 0.1616], ["O", "4a", 0.095, 1.0738, 0.8875], ["O", "4a", 0.081, 1.0071, 0.6669], ["F", "4a", 0.207, 0.0994, 0.3037], ["F", "4a", 0.1981, 0.5219, 0.6872]], "relaxed_in": "r²SCAN+rVV10", "starting_structure": "a calculated one from the Alexandria database"}, "values": {"mean_charges_e": {"Ni": 1.49, "O": -0.03, "F": -0.69}, "charges_of_unlike_sites_e": {"O1": 0.02, "O2": -0.09, "O3": -0.11, "O4": 0.07}, "mean_basin_volumes_Å3": {"Ni": 8.2, "O": 13.2, "F": 14.2}}, "ground_state": {"method": "r²SCAN+rVV10", "program": "our DFT code", "energy_above_hull_meV_per_atom": 131, "magnetic_order": "antiferromagnetic"}, "notes_on_the_results": {"notes": ["The remaining notes are on the crystal's structure and ground state.", "The crystal's relaxation moved far from the starting structure."]}, "run_times": {"this_property": ["Our DFT code, r²SCAN+rVV10 single point with Bader charges (56 atoms, 60 k-points, spin-polarised): 4.6 min on 16 vCPUs (AMD EPYC)."]}}